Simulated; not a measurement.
{"formula": "Ca2ZnSb2", "space_group": "Ibam", "property": "lattice thermal conductivity", "of": {"temperature_K": 600}, "method": {"name": "the phonons' Boltzmann equation with three-phonon, four-phonon and isotope scattering but none by electrons, and wave-like tunnelling between branches, on forces from r²SCAN+rVV10", "program": "The DFT code, phono3py 4.13 and FourPhonon 1.3, with our own scripts for the force constants", "known_error": "In our test of r²SCAN near 300 K on 7 crystals with such strongly damped phonons, it was typically a factor of 1.4 from the measured value, and mostly too low. None of those was a metal or a magnet, or held hydrogen."}, "notes": ["The crystal is taken as perfectly ordered, and any mixing of its elements on one kind of site, as in a solid solution, would usually lower the conductivity, and greatly if their masses differ widely.", "The conductivity is a mean over directions, for the perfect lattice as it is at 0 K, whether or not that survives to this temperature.", "The force constants were fitted to the forces in 128 randomly displaced supercells, without the long-range forces of Born charges, which need a gap.", "The strongest bonds set the cubic forces' share, which says little of a loosely held atom.", "The carriers' medians are weighted by the heat that each mode carries, and that of the free path needn't be the product of the other two. These medians follow whichever modes still carry the heat, so more scattering can raise them.", "Branches are counted from the lowest at each wavevector.", "The phonons' mesh has 990 wavevectors, and a listed mode's share of the heat is that of all its equivalent wavevectors together. The modes nearest Γ also stand for the longer waves that the mesh misses, so their shares, and those of the lowest frequencies, depend on the mesh.", "Tunnelling between branches is in the conductivity, and is left out of the shares of the heat and of the medians.", "The heat capacity and the diffusivity too are the vibrations' alone.", "The supercells' electrons are smeared by 0.2 eV, which weakens any anomaly that comes from the Fermi surface.", "Wavevectors q are in the reciprocal axes of the conventional cell. After ≡ comes the shortest equivalent one.", "The values leave out spin–orbit coupling."], "caution": "Some of these results are doubtful; see the notes after them.", "structure": {"cell": {"a": 6.627, "b": 12.993, "c": 6.485}, "sites": [["Ca", "8j", 0.2046, 0.3644, 0], ["Zn", "4a", 0, 0, 0.25], ["Sb", "8j", 0.2257, 0.1208, 0]], "relaxed_in": "r²SCAN+rVV10", "starting_structure": "a guess, made by putting other elements into another crystal's structure, and relaxing or resizing it with learned potentials"}, "values": {"conductivity_W_per_m_K": 1.0, "conductivity_by_axis_W_per_m_K": {"a": 0.99, "b": 0.95, "c": 1.2}, "isotopically_pure_conductivity_W_per_m_K": 1.0, "conductivity_in_100_nm_grains_W_per_m_K": 0.78, "conductivity_by_axis_within_one_100_nm_grain_W_per_m_K": {"a": 0.76, "b": 0.66, "c": 0.91}, "frequency_below_which_heat_is_carried_in_100_nm_grains_cm-1": {"50%": 39, "90%": 120}, "percent_of_heat_by_the_lowest_three_branches_in_100_nm_grains": 77, "lattice_thermal_diffusivity_mm2_per_s": 0.71, "isochoric_heat_capacity_MJ_per_m3_K": 1.47, "heat_carriers": {"median_free_path_nm": 19, "median_speed_km_per_s": 2.1, "median_lifetime_ps": 9.3, "percent_of_heat_capacity_that_carries_half_the_heat": 0.43}, "frequency_below_which_heat_is_carried_cm-1": {"50%": 31, "90%": 89}, "percent_of_heat_by_frequency_cm-1": {"0 to 20": 27, "20 to 40": 36, "40 to 60": 20, "60 to 80": 5, "80 to 100": 3, "100 to 120": 2, "120 to 140": 1, "140 to 160": 2, "over 160": 4}, "percent_of_heat_by_branch": {"1": 25, "2": 33, "3": 27, "4": 2, "5": 1, "6": 1, "7 to 30": 12}, "modes_that_carry_the_most_heat": [{"branch": 3, "at": "q = (1/9, 1/5, 1/11)", "equivalent_wavevectors": 8, "frequency_cm-1": 36, "speed_km_per_s": 3.7, "lifetime_ps": 16, "percent_of_heat": 4.2}, {"branch": 2, "at": "q = (0, 1/5, 0)", "equivalent_wavevectors": 2, "frequency_cm-1": 11, "speed_km_per_s": 2.1, "lifetime_ps": 150, "percent_of_heat": 4.0}, {"branch": 2, "at": "q = (0, 0, 1/11)", "equivalent_wavevectors": 2, "frequency_cm-1": 12, "speed_km_per_s": 2.4, "lifetime_ps": 85, "percent_of_heat": 2.8}, {"branch": 2, "at": "q = (1/9, 0, 1/11)", "equivalent_wavevectors": 4, "frequency_cm-1": 16, "speed_km_per_s": 2.2, "lifetime_ps": 51, "percent_of_heat": 2.7}, {"branch": 1, "at": "q = (0, 1/5, 1/11)", "equivalent_wavevectors": 4, "frequency_cm-1": 16, "speed_km_per_s": 2.2, "lifetime_ps": 51, "percent_of_heat": 2.7}, {"branch": 1, "at": "q = (0, 1/5, 0)", "equivalent_wavevectors": 2, "frequency_cm-1": 11, "speed_km_per_s": 2.0, "lifetime_ps": 100, "percent_of_heat": 2.6}, {"branch": 2, "at": "q = (1/9, 1/5, 0)", "equivalent_wavevectors": 4, "frequency_cm-1": 17, "speed_km_per_s": 2.2, "lifetime_ps": 46, "percent_of_heat": 2.5}, {"branch": 3, "at": "q = (1/9, 1/5, 0)", "equivalent_wavevectors": 4, "frequency_cm-1": 30, "speed_km_per_s": 3.8, "lifetime_ps": 16, "percent_of_heat": 2.5}], "heat_capacity_weighted_anharmonic_linewidth_percent_of_frequency": 5.0, "cubic_forces_at_classical_thermal_displacements_percent_of_harmonic": 30, "four_phonon_percent_of_heat_carrying_phonons_scattering": 13, "tunnelling_percent_of_conductivity": 16}, "ground_state": {"method": "r²SCAN+rVV10", "program": "dft", "energy_above_hull_meV_per_atom": 13, "magnetic_order": "none"}, "notes_on_the_results": {"notes": ["In r²SCAN+rVV10 the crystal has no gap, or one of under 0.1 eV. Heat that electrons carry, which is most of a good metal's, is left out, and so is their scattering of phonons. In our test, InAs, InSb and black phosphorus, whose calculated gaps are under 0.1 eV, came within 13% of their measured conductivities. Cu, TiC and θ-TaN came within 15% of the lattice's part in published calculations that have that scattering, but W was 4 times as high. Al was about 2 to 3.5 times as high as published even without it. TiN, HfN, TaC and NbC, which were checked for their high values, were 4 to 9 times as high as published lattice parts.", "The conductivity would be 14% higher without four-phonon scattering, and unchanged in the relaxation-time approximation.", "Our own correction for the longest sound waves, which phono3py's mesh samples poorly, gives 13% of the conductivity.", "The grains' walls are taken to scatter every phonon. The conductivity in grains includes 0.16 W/(m K) of tunnelling, which was calculated again with the walls' scattering added to the modes' widths. The values by axis within one grain include tunnelling.", "Tunnelling isn't calculated again for the mean values without four-phonon scattering and with one isotope of each element, but is held at 0.16 W/(m K).", "By the fitted force constants, the lowest optical mode at Γ is 72 cm⁻¹, moving the atoms mostly along a, with 88% of its kinetic energy on Sb; and the lowest mode of the waves that double the cell, at the zone-boundary point q = (0, 0, 1) ≡ (0, 1, 0), is 35 cm⁻¹, moving the atoms mostly along c, with 61% of its kinetic energy on Sb, 21% on Zn and 18% on Ca. Under 40 cm⁻¹ the fit can be off by tens of cm⁻¹, and can hide a weak instability. A mode can be low because its atoms are heavy, so these shares needn't show which atom is held most loosely.", "At 600 K its phonons are strongly damped. Heat then also shifts their frequencies, which is left out, and can change the value by a third or more.", "A separate calculation of its harmonic spectrum, by frozen waves, found no imaginary mode at its own wavevectors.", "The remaining notes are on the crystal's structure and ground state.", "The crystal lies 13 meV per atom above another structure of this formula, one built by analogy with a form of Ca₂CdSb₂, in space group Pnma.", "The ground state's bands, in r²SCAN+rVV10, touch or overlap only slightly, and that functional can close a real gap."]}, "run_times": {"this_property": ["Drawing of randomly displaced supercells: 2 s on 4 vCPUs (AMD EPYC).", "r²SCAN+rVV10 single point, 132 runs: from 9 s (30 atoms, 18 k-points) to 1.8 min (50 atoms, 60 k-points) on 16 vCPUs, summing to 69 min.", "phono3py and FourPhonon, phonon Boltzmann transport with three-phonon scattering and randomly sampled four-phonon processes, after a fit of force constants to given forces (10 atoms, 990 three-phonon q-points): 5.7 min on 16 vCPUs (AMD EPYC).", "Together these used 20 vCPU-hours."]}}